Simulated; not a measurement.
{"property": "core-level binding energies and their shifts (XPS)", "surface": "bare rutile TiO₂(110)", "species": "What this step leaves on the surface.", "step": "Dissociative adsorption, on bare rutile TiO₂(110): SiH₃(NiPr₂) dissociates at its bond to NiPr₂", "equation": "SiH₃(NiPr₂) → SiH₃* + NiPr₂*", "notation": "A star marks what is bound to the surface. NiPr₂ is diisopropylamido.", "molecules": ["SiH₃(NiPr₂), (diisopropylamino)silane (DIPAS)"], "structure_from": "r²SCAN+rVV10 in our DFT code relaxed it, after a search with a learned potential. In that functional the step's energy is -1.87 eV, where a negative one is downhill. That doesn't show that the step occurs, and the product may have lower forms.", "series": ["Core levels after a step on several surfaces: SiH₃(NiPr₂) dissociates at its bond to NiPr₂, changing the surface"], "slab": "The slab was cut from the bulk crystal, with 3 trilayers, of which the lowest is held. Its back has split water, which stands in for the crystal below. Here its cell has 78 O, 36 Ti, 29 H, Si, 6 C and N in all, on 1.15 nm², which makes 0.87 of the added species per nm². Binding on this face swings with the number of layers. On the bare slab, split water is bound about 0.1 eV (8%) more strongly than the mean for six and seven layers, and NH₃ within 2% of it. The slab's highest filled level lies in its lower half, about 0.3 eV inside the upper half's gap.", "definition": "A binding energy is the energy that takes one electron out of that atom's core shell, with the other electrons relaxed and the nuclei held, as in the main line of an X-ray photoelectron spectrum (XPS). It counts from the clean face's vacuum level, with the substrate's own lines held where they are on the clean face, as spectra are aligned in practice. A measured spectrum counts from the sample's Fermi level, and so lies several eV lower, so it's the distances between the lines here, the substrate's included, that compare with one. A shift is this line less the other, so that a positive one is a higher binding energy. Its initial-state part is the change in the depth of the shell's Kohn–Sham level without a hole, and its final-state part is the rest, which is negative where the hole is better screened. Satellites, multiplets and vibrations are left out.", "method": "Plane-wave PAW DFT in VASP 6.6.1, in r²SCAN, HSE06 and PBEsol, all on that one structure, with a cutoff of 450 eV, real-space projectors, Gaussian smearing of 0.05 eV, a shifted 2×2 mesh, and the Coulomb kernel cut off across the vacuum. The PAW files are O, Ti_sv, H, Si_GW, C and N_GW. Each energy is the difference of two self-consistent total energies, with and without the hole (ΔSCF). The hole is spherical and has no spin, and the rest of the core is frozen. The runs have no spin. The electron leaves the slab. Our own classical correction turns the thin slab, with a hole in every cell, into a thick solid with one hole. It treats the hole as a charge in a layered dielectric (after Komsa and Pasquarello, Phys. Rev. Lett. 110, 095505, 2013), whose permittivity is the slab's own answer to a field in r²SCAN. With a hole the bands' fillings are held, with few or no empty bands, so VASP's warnings of too few bands and of their order are expected. The energy is minimised until a step gains under 3 meV, or for at most 16 steps (twice, if those still gain over 30), in PBEsol from the ground state's orbitals, and then in each other functional from the last one's. That aims at the state which grows out of the ground state, though where the hole pulls an empty level down, electrons can drift into it. HSE06 took one point of that mesh, plus r²SCAN's change from there to the whole mesh. Charges are Bader's, from critic2, and count the hole's own. They're only a rough guide to a shift, since a hole makes its atom's basin swell, and the border between two atoms of one element moves easily. So a species' gain of Bader electrons overstates what the hole draws from the slab, most of all where its atom is bonded to the surface. A bond here is a distance within about 0.4 Å of the sum of two covalent radii. For H that is 0.3 Å, so a line's fragment may be named without an H that bridges to the surface.", "scale": "The calculation gives only differences, so each functional is made to match one measured line of each element, which no shift depends on: Si 2p3/2 at 107.1 eV in SiH4 gas (our estimate from the 107.3 eV that Ozaki et al., 2016 give for Si 2p, which we take for the doublet's centre); N 1s at 405.52 eV in NH3 gas (as given by Jana and Herbert, 2023); C 1s at 290.84 eV in CH4 gas (as given by Wang and Chong, 2025); Ti 2p3/2 at 453.8 eV from the Fermi level in titanium (as given by the X-Ray Data Booklet), with HSE06 made to match r²SCAN on TiCl4 gas instead; O 1s at 539.9 eV in H2O gas (as given by Ozaki et al., 2016). ", "known_errors": "Our lab check was on OH, water and small molecules on oxides, half of them on TiO₂. r²SCAN missed 14 measured shifts between two lines of one element in one sample by 0.30 eV on average, or 11% of their mean size (HSE06 by 0.31 eV and PBEsol by 0.29 eV), and by 1.1 at most, and had the right sign in 14 of the 14 of 0.2 eV or more. It missed 4 distances between lines of unlike elements by 0.34 eV on average, or 0.16% (HSE06 by 0.26 eV and PBEsol by 0.53 eV), and by 0.5 at most. That met our own marks. It had no case like this one, with such a species on this sort of substrate, so these values' errors may be larger. A transition metal's own line in a compound is less sure: r²SCAN missed 6 measured shifts of Ti, Cr, Fe and Co between gases by 0.45 eV on average, or 18% (HSE06 by 0.30 eV). The scale of Ti is set in a metallic crystal, and carries over to other materials less well. On such scales r²SCAN's binding energies of gases were off from measurements by -0.1 to +0.1 eV for Sn, -1.2 to -0.3 eV for Ti, -1.1 to -0.3 eV for Cr, +0.3 to +0.4 eV for Fe and +0.2 to +0.9 eV for Co (at most 0.3%), and no other element was tested. A distance between such a line and another element's has that error too, and shifts between like compounds should be surer. On the molecules by which we chose the PAW files, r²SCAN's shifts differed on average from those of all-electron PySCF, whose whole core relaxes, by 0.18 eV for Si (7%; 6 molecules; 0.11 eV in the final-state part alone), 0.04 eV for N (1%; 8 molecules; 0.02 eV in the final-state part alone), 0.05 eV for C (1%; 10 molecules; 0.03 eV in the final-state part alone), 0.09 eV for Ti (3%; 3 molecules; 0.10 eV in the final-state part alone) and 0.03 eV for O (2%; 8 molecules; 0.05 eV in the final-state part alone). In tests on a few insulators and semiconductors, a line moved by 0.03 eV on average and 0.16 at most with the holes twice as far apart, at the same coverage (21 holes, in PBEsol); by 0.03 eV on average and 0.10 at most with a thicker slab (9 holes, in PBEsol); by 0.01 eV on average and 0.08 at most with a finer k-mesh (15 holes, in PBEsol); by 0.03 eV on average and 0.13 at most with a cutoff of 600 eV and exact projectors (9 holes, in r²SCAN). Between our thin slabs of one compound, the distance of the substrate's own lines from each other varies by up to about 0.4 eV (0.7 in SrTiO₃). No shift of a surface species from a free molecule was checked against measurements, and such a one also has the error of the face's vacuum level. The lines are for this coverage, and include the field of the species in the other cells. In three PBEsol tests outside metals, a quarter of the coverage moved a line by 0.14 to 0.37 eV, or 14 to 27% of the species' change to the vacuum level. A line also depends on its structure: bonds 0.02 Å shorter moved one molecule's Hf 4f by 0.22 eV.", "substrate": {"about": "Its own lines are of a hole on one atom near the clean slab's middle, which is only 4 Å under its outermost atoms, moved by their initial-state shifts to the mean of that element's atoms there.", "binding_energy_eV": {"Ti 2p3/2": {"r²SCAN": 463.75, "HSE06": 464.07, "PBEsol": 463.3}, "O 1s": {"r²SCAN": 536.06, "HSE06": 536.14, "PBEsol": 536.12}}, "standard_deviation_of_those_atoms'_levels_in_r²SCAN_eV": {"Ti": 0.2, "O": 0.26}, "electronic_permittivity_in_the_slab's_middle_in_r²SCAN": 6.1, "change_of_the_vacuum_level_from_the_clean_face's_in_r²SCAN_eV": -1.08}, "lines": [{"line": "Si 2p3/2", "atom": "Si1", "which_is": "Si in SiH3, bonded to 3 H, and to O of the surface", "atoms_like_it_with_itself": 1, "bond_lengths_ang": {"H": [1.48, 1.48, 1.51], "surface O": [1.64]}, "height_over_the_clean_face's_outermost_heavy_atom_ang": 1.3, "binding_energy_eV": {"r²SCAN": 107.1, "HSE06": 107.22, "PBEsol": 106.94}, "shifts": [{"from": "free SiH3(NiPr2)'s Si bonded to 3 H and N", "eV": {"r²SCAN": 0.69, "HSE06": 0.78, "PBEsol": 0.56}, "initial-state_part_in_r²SCAN_eV": 2.0, "final-state_part_in_r²SCAN_eV": -1.31}], "in_r²SCAN": {"bader_charge_without_and_with_the_hole_e": [2.77, 2.25], "species'_gain_of_bader_electrons_with_the_hole": 0.31, "correction_for_the_hole's_images_already_included_eV": 2.95}}, {"line": "N 1s", "atom": "N2", "which_is": "N in C6H14N, bonded to 2 C, and to Ti of the surface", "atoms_like_it_with_itself": 1, "bond_lengths_ang": {"C": [1.48, 1.49], "surface Ti": [1.88]}, "height_over_the_clean_face's_outermost_heavy_atom_ang": 1.1, "binding_energy_eV": {"r²SCAN": 403.23, "HSE06": 403.35, "PBEsol": 403.37}, "shifts": [{"from": "free SiH3(NiPr2)'s N bonded to 2 C and Si", "eV": {"r²SCAN": -0.4, "HSE06": -0.31, "PBEsol": -0.44}, "initial-state_part_in_r²SCAN_eV": 1.73, "final-state_part_in_r²SCAN_eV": -2.13}], "in_r²SCAN": {"bader_charge_without_and_with_the_hole_e": [-1.15, -1.14], "species'_gain_of_bader_electrons_with_the_hole": 0.45, "correction_for_the_hole's_images_already_included_eV": 2.9}}, {"line": "C 1s", "atom": "C3", "which_is": "C in C6H14N, bonded to H, N and 2 C", "atoms_like_it_with_itself": 2, "bond_lengths_ang": {"H": [1.09], "N": [1.48], "C": [1.52, 1.53]}, "height_over_the_clean_face's_outermost_heavy_atom_ang": 2.1, "binding_energy_eV": {"r²SCAN": 291.21, "HSE06": 291.29, "PBEsol": 291.22}, "shifts": [{"from": "free SiH3(NiPr2)'s C bonded to H, N and 2 C", "eV": {"r²SCAN": -0.15, "HSE06": -0.11, "PBEsol": -0.21}, "initial-state_part_in_r²SCAN_eV": 1.21, "final-state_part_in_r²SCAN_eV": -1.36}], "in_r²SCAN": {"bader_charge_without_and_with_the_hole_e": [0.37, -0.72], "species'_gain_of_bader_electrons_with_the_hole": 0.25, "correction_for_the_hole's_images_already_included_eV": 3.09}}, {"line": "C 1s", "atom": "C4", "which_is": "C in C6H14N, bonded to 3 H and C", "atoms_like_it_with_itself": 4, "bond_lengths_ang": {"H": [1.09, 1.09, 1.09], "C": [1.53]}, "height_over_the_clean_face's_outermost_heavy_atom_ang": 2.5, "binding_energy_eV": {"r²SCAN": 289.94, "HSE06": 289.99, "PBEsol": 289.92}, "shifts": [{"from": "free SiH3(NiPr2)'s C bonded to 3 H and C", "eV": {"r²SCAN": -0.36, "HSE06": -0.33, "PBEsol": -0.41}, "initial-state_part_in_r²SCAN_eV": 0.99, "final-state_part_in_r²SCAN_eV": -1.35}], "in_r²SCAN": {"bader_charge_without_and_with_the_hole_e": [0.02, -1.09], "species'_gain_of_bader_electrons_with_the_hole": 0.21, "range_of_the_like_atoms'_initial-state_shifts_from_this_one_eV": [-0.05, 0.3], "correction_for_the_hole's_images_already_included_eV": 3.15}}, {"line": "Ti 2p3/2", "atom": "Ti5", "which_is": "surface Ti bonded to 5 O, and to N of the species", "atoms_like_it_with_itself": 1, "bond_lengths_ang": {"O": [1.96, 1.98, 1.98, 2.0, 2.53], "species N": [1.88]}, "height_over_the_clean_face's_outermost_heavy_atom_ang": -0.7, "binding_energy_eV": {"r²SCAN": 463.13, "HSE06": 463.22, "PBEsol": 462.78}, "shifts": [{"from": "the substrate's own line", "eV": {"r²SCAN": -0.62, "HSE06": -0.85, "PBEsol": -0.52}, "initial-state_part_in_r²SCAN_eV": -0.63, "final-state_part_in_r²SCAN_eV": 0.01}], "in_r²SCAN": {"bader_charge_without_and_with_the_hole_e": [2.22, 2.0], "correction_for_the_hole's_images_already_included_eV": 2.85}}, {"line": "O 1s", "atom": "O6", "which_is": "surface O bonded to 2 Ti, and to Si of the species", "atoms_like_it_with_itself": 1, "bond_lengths_ang": {"Ti": [2.07, 2.08], "species Si": [1.64]}, "height_over_the_clean_face's_outermost_heavy_atom_ang": 0.1, "binding_energy_eV": {"r²SCAN": 536.82, "HSE06": 536.89, "PBEsol": 536.81}, "shifts": [{"from": "the substrate's own line", "eV": {"r²SCAN": 0.76, "HSE06": 0.75, "PBEsol": 0.69}, "initial-state_part_in_r²SCAN_eV": -0.1, "final-state_part_in_r²SCAN_eV": 0.86}], "in_r²SCAN": {"bader_charge_without_and_with_the_hole_e": [-1.47, -0.88], "correction_for_the_hole's_images_already_included_eV": 2.79}}], "agreement_of_the_functionals": {"shifts_whose_sign_they_agree_on": 6, "shifts_whose_sign_they_disagree_on": 0, "their_mean_span": "0.15 eV, or 31% of the shifts' mean size"}, "clean_face's_top_atoms'_binding_energies_in_r²SCAN_eV": ["O bonded to 2 Ti, 0.0 Å deep: 535.33", "Ti bonded to 6 O, 1.1 Å deep: 463.20", "O bonded to 3 Ti, 1.1 Å deep: 536.12", "Ti bonded to 5 O, 1.4 Å deep: 463.79", "O bonded to 3 Ti, 2.6 Å deep: 535.43"], "structure": {"about": "In Å, with z along the outward normal. The atoms with lines are numbered, and the rest of the species and the slab's nearest atoms follow.", "cell_ang": [[10.972, 0.0, 0.0], [3.312, 10.46, 0.0], [0.0, 0.0, 24.0]], "atoms": ["Si1 0.00 0.00 0.00", "N2 -2.79 3.67 -0.15", "C3 -1.80 4.15 0.84", "C4 -0.73 3.11 1.18", "Ti5 -2.71 3.66 -2.03", "O6 -0.68 0.87 -1.22", "H -1.05 -0.51 0.91", "H 1.03 0.78 0.71", "H 0.72 -1.22 -0.51", "C -4.77 4.13 1.31", "C -4.01 3.10 0.48", "C -3.76 1.81 1.25", "C -1.10 5.45 0.44", "H -4.30 4.29 2.28", "H -4.86 5.08 0.78", "H -5.78 3.75 1.50", "H -4.68 2.84 -0.35", "H -3.19 2.00 2.17", "H -3.22 1.08 0.65", "H -4.72 1.38 1.54", "H -2.36 4.38 1.74", "H -0.06 2.96 0.34", "H -1.17 2.16 1.46", "H -0.13 3.47 2.02", "H -1.78 6.21 0.07", "H -0.57 5.85 1.30", "H -0.31 5.25 -0.31", "O -0.78 3.51 -2.33", "O -4.65 3.75 -2.45", "O -2.22 5.53 -2.42", "O -3.19 1.74 -2.35", "Ti -2.10 0.10 -2.51", "Ti 0.48 1.99 -2.53", "Ti 1.10 -1.58 -2.72", "O -2.27 8.01 -1.29", "O 1.59 2.74 -1.33", "O -4.62 6.25 -1.30", "Ti -0.36 5.38 -2.73", "O -2.70 3.62 -4.56", "O -0.84 -1.48 -2.52", "Ti -5.07 1.91 -2.76", "O -0.82 1.05 -3.84", "O 1.59 0.30 -2.49", "O -3.15 -0.74 -1.32", "O 1.58 5.26 -2.40", "O 0.64 -3.44 -2.40", "O 0.13 7.24 -2.44", "O -6.99 4.52 -1.28", "O 3.02 -1.69 -2.41", "Ti -3.45 7.13 -2.39", "O -6.99 2.02 -2.43"]}, "run_times": ["the ground state of a slab in VASP, in PBEsol and then r²SCAN, with its answer to a field (151 atoms): 1,151 s on 16 vCPUs (Intel Xeon).", "the ground state of a slab in VASP, in PBEsol and then r²SCAN and then HSE06 (151 atoms): 4,447 s on 16 vCPUs (Intel Xeon).", "a core hole of a slab in VASP, in PBEsol and then r²SCAN, 6 runs (151 atoms): 586 to 941 s each on 16 vCPUs (AMD EPYC, Intel Xeon).", "a core hole of a slab in VASP, in PBEsol and then r²SCAN and then HSE06, 6 runs (151 atoms): 2,628 to 3,531 s each on 16 vCPUs (AMD EPYC, Intel Xeon)."]}